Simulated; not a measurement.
{"formula": "NiRu3As6P2", "space_group": "P2/m", "property": "band gap", "method": {"name": "HSE06, without phonons or spin–orbit coupling", "program": "dft", "known_error": "In our tests HSE06 closed several narrow gaps, of up to 0.3 eV, and an optical one of 0.75 eV. A zero can also be false where the real crystal has a lower symmetry."}, "values": {"band_gap_eV": 0.0}, "structure": {"cell": {"a": 5.29, "b": 3.014, "c": 12.111, "beta": 90.83}, "sites": [["Ni", "1a", 0, 0, 0], ["Ru", "1c", 0, 0, 0.5], ["Ru", "2n", 0.4829, 0.5, 0.7503], ["As", "2m", 0.1637, 0, 0.1863], ["As", "2n", 0.3154, 0.5, 0.9365], ["As", "2n", 0.3299, 0.5, 0.4323], ["P", "2m", 0.1724, 0, 0.6829]], "relaxed_in": "r²SCAN", "starting_structure": "a calculated one, made by putting other elements into a structure from the Materials Project or the Crystallography Open Database and relaxing it with the learned potential PET-OMat"}, "ground_state": {"method": "r²SCAN", "program": "dft", "energy_above_hull_meV_per_atom": 38, "band_gap_eV": 0.0, "magnetic_order": "none"}, "run_times": {"this_property": ["HSE06 single point with band energies (12 atoms, 90 k-points, bands at 9 k-points): 3.7 min on 16 vCPUs (AMD EPYC)."]}}